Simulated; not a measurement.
{"case": "La in place of Ti at the interface of C49-TiSi₂(010) on Si₀.₅Ge₀.₅(001)", "method": "The results below are calculated by density functional theory, and not measured. Each follows the name of its functional. The learned potential PET-MAD relaxed 241 starting structures. From its lowest, undistorted sites and displacements of the best, r²SCAN in our DFT code (PAW, 500 eV, Gaussian smearing of 0.1 eV) relaxed 19 to 0.02 eV/Å on a shifted 3×3 k-mesh, and gave the listed sites' values on 5×5. The slab has a dipole correction. Its two ends are held, at the distance that PET-MAD's relaxation or else the clean cell gave, unless r²SCAN's stress across it was over 0.3 GPa and so reset that. HSE06, also in our DFT code, ran on the whole cell at r²SCAN's structures. Its value is its difference from r²SCAN on 3×3, added to r²SCAN's. Taking that on 2×2 instead moves the energies and shifts that are given by up to 0.06 eV. For 2 of HSE06's sites our DFT code warned that a state with a gap or unpaired electrons might lie lower, which wasn't pursued. Band edges are the bulk crystal's in the same functional, placed in the cell by the potential at its atoms. For the lower density, only each region's lowest site, and any undistorted rival of a distorted one, were relaxed again by r²SCAN in a wider cell, with spin where they had it and values on 3×3. The meshes leave a change of under about 0.03 eV between the densities unresolved. A site has spin only where a moment is given. Nothing has spin–orbit coupling.", "check_against_measurements": "This method failed its check against measurements: r²SCAN missed 14 segregation and partition energies at silicides and germanides by 0.46 eV (root mean square), against 0.28 eV for guessing zero, though nearly all of those rest on one study each and about half weren't at equilibrium. Its shifts at the lowest site missed 22 measured changes in the effective barrier, mostly at unknown densities of dopant, by 0.26 eV, against 0.29 eV for guessing no change, and had the right sign for only 11 of the 15 that were 0.1 eV or more. No measurement tested the segregation energy from the semiconductor's interior, which site is lowest, the barriers themselves, or any value in HSE06 or at the lower density.", "numerical_checks": "In 24 cases at contacts, r²SCAN single points in VASP came within 0.08 eV of our DFT code's for one segregation energy each and any shift, and a finer k-mesh moved those by up to 0.04 eV. A longer search found no lower site for that energy but for a form of Se in Si that only a dense sheet can take. A slab thinner by a fifth moved four dopants' energies at one contact by up to 0.07 eV from the semiconductor's interior and 0.13 eV from the metal's.", "limits": "This is one ordered interface at 0 K, with one dopant atom in each cell. It has no steps, dislocations, vacancies, clusters or second phases, which can dominate a real sample, and nothing tests whether so much of the dopant would dissolve.", "interface": "Calculated figures here are r²SCAN's, unless another method is named. C49-TiSi₂ (space group Cmcm, with a = 3.53, b = 13.52 and c = 3.57 Å before straining) is laid with its (010) face on Si₀.₅Ge₀.₅(001), and its [1 0 1] direction along the semiconductor's [2 1 0]. The semiconductor has r²SCAN's own lattice, and the contact is strained to fit it, by −1.0% both along that direction and across it, with a shear strain of 0.5%. That leaves it under a mean compression of 2.8 GPa, which a relaxed film lacks. That stress raises a dopant's energy inside the contact by about 0.09 eV for each 5 Å³ that it adds, and does the opposite for one that shrinks the crystal. This orientation was picked because it fits a small cell, and needn't be the one in which a real film grows. The SiGe is an ordered stand-in for the random alloy, in which every atom has two Si and two Ge neighbours. The Si₀.₅Ge₀.₅ ends in a plane of 2 Si and 2 Ge, with 1 bond between those atoms. The next plane has 5 Si, and the one over it 5 Ti. The bonds from the semiconductor to the contact, up to 1.2 times the sum of the covalent radii, are 3 Ge–Si of 2.45 to 2.68 Å, 2 Si–Si of 2.37 to 2.39 Å, 2 Si–Ti of 2.64 to 2.83 Å and 2 Ge–Ti of 2.68 to 2.81 Å. The slab has 29 Å of the semiconductor under 17 Å of the contact. The contact's far face is held on the strained crystal's sites, and is bare. Hydrogen closes every bond of the semiconductor's far face. The learned potential PET-MAD searched over where each crystal ends and how the two lie, with single atoms of Ti and Si added or removed, and r²SCAN relaxed 10 of its lowest structures. The lowest of those was taken. Short anneals with that potential then found no lower arrangement of the same atoms, and in r²SCAN another is only 0.16 eV higher. The search may have missed a lower structure, and kept only abrupt ones, so any mixing or further reaction of the two crystals is left out. The structure wasn't compared with a measured one.", "definitions": "The segregation energy is that of the cell with La on the lowest site found at the interface, less that with it on the lowest found in one side's interior, both in place of Ti. It is negative where the dopant prefers the interface, which reaches from about 3.0 Å under the boundary to 4.6 Å over it. The boundary is the height at which Si₀.₅Ge₀.₅, below, meets C49-TiSi₂. The energies in sites count from that lowest site at the interface. Every cell is neutral and has one dopant, so in an interior too the dopants form a sheet. Its carriers can pass to the other side, 1 to 2 nm away, so that reference isn't a bulk crystal's at a set Fermi level. The shift is the doped cell's barrier for electrons less the clean cell's, from the electrostatic potential at the deep atoms of each side, so that it includes any band bending in the first 1 to 2 nm. The barrier for holes changes by as much the other way. A barrier lies between the Fermi level and a band edge of bulk Si₀.₅Ge₀.₅, and is negative where the Fermi level is in that band. La was also tried in place of Ge or Si or as an interstitial, with DFT only where the potential put that near the lowest. Sites that replace different atoms are compared at the chemical potentials that the crystals Si, Ge and TiSi₂ set.", "warnings": ["Some of these results are doubtful; see the notes after them."], "dopant_density_in_1e14_per_cm2": 1.62, "segregation_energy_eV": {"from the interior of C49-TiSi₂": {"r2SCAN": -3.54, "HSE06": -3.4}}, "electron_barrier_shift_eV": {"r2SCAN": -0.06, "HSE06": -0.06}, "lowest_site_at_the_interface": {"relaxed_in": "r2SCAN", "place": "the second atomic layer of C49-TiSi₂", "sort": "in place of Ti", "height_over_the_boundary_A": 1.0, "neighbours": "9 Si at 2.82 to 3.51 Å, 2 Ge at 3.30 to 3.65 Å and 4 Ti at 3.46 to 3.74 Å", "replaces_atom": 121, "moved_off_that_site_A": 0.6, "largest_move_of_another_atom_A": 1.5}, "barriers_eV": {"r2SCAN": {"clean": {"for electrons": 0.39, "for holes": 0.2}, "doped": {"for electrons": 0.33, "for holes": 0.26}}, "HSE06": {"clean": {"for electrons": 0.53, "for holes": 0.4}, "doped": {"for electrons": 0.47, "for holes": 0.46}}}, "at_a_lower_density_in_r2SCAN": {"dopant_density_in_1e14_per_cm2": 0.81, "segregation_energy_eV": {"from the interior of C49-TiSi₂": -3.86}, "electron_barrier_shift_eV": 0.02, "neighbours_at_the_interface": "9 Si at 2.85 to 3.53 Å, 2 Ge at 3.28 to 3.50 Å and 4 Ti at 3.51 to 3.79 Å"}, "sites": [{"relaxed_in": "r2SCAN", "place": "the second atomic layer of C49-TiSi₂", "sort": "in place of Ti", "height_over_the_boundary_A": 1.0, "neighbours": "9 Si at 2.82 to 3.51 Å, 2 Ge at 3.30 to 3.65 Å and 4 Ti at 3.46 to 3.74 Å", "replaces_atom": 121, "moved_off_that_site_A": 0.6, "largest_move_of_another_atom_A": 1.5, "counts_as_the_interface": true, "energy_eV": {"r2SCAN": 0.0, "HSE06": 0.0}, "electron_barrier_shift_eV": {"r2SCAN": -0.06, "HSE06": -0.06}}, {"relaxed_in": "r2SCAN", "place": "the second atomic layer of C49-TiSi₂", "sort": "in place of Ti", "height_over_the_boundary_A": 1.0, "neighbours": "9 Si at 2.93 to 3.35 Å, 2 Ge at 3.26 to 3.51 Å and 4 Ti at 3.42 to 3.64 Å", "replaces_atom": 103, "moved_off_that_site_A": 0.6, "largest_move_of_another_atom_A": 0.7, "counts_as_the_interface": true, "energy_eV": {"r2SCAN": 0.22}, "electron_barrier_shift_eV": {"r2SCAN": -0.02}}, {"relaxed_in": "r2SCAN", "place": "the second atomic layer of C49-TiSi₂", "sort": "in place of Ti", "height_over_the_boundary_A": 1.2, "neighbours": "9 Si at 2.89 to 3.34 Å, 1 Ge at 3.11 Å and 4 Ti at 3.44 to 3.76 Å", "replaces_atom": 97, "largest_move_of_another_atom_A": 1.4, "counts_as_the_interface": true, "energy_eV": {"r2SCAN": 0.37}, "electron_barrier_shift_eV": {"r2SCAN": -0.04}}, {"relaxed_in": "r2SCAN", "place": "the interior of C49-TiSi₂", "sort": "in place of Ti", "height_over_the_boundary_A": 8.4, "neighbours": "10 Si at 2.74 to 2.98 Å and 6 Ti at 3.43 to 3.50 Å", "replaces_atom": 129, "counts_as_the_interface": false, "energy_eV": {"r2SCAN": 3.54, "HSE06": 3.4}}], "change_in_an_electrons_potential_energy": {"about": "In r²SCAN, with the dopant on that lowest site: the median over the other atoms in slices of 4 Å, against the deep atoms of Si₀.₅Ge₀.₅.", "height_over_the_boundary_A": [-29, -26, -22, -18, -13, -10, -6, -2, 2, 7, 10, 14, 17], "eV": [0.0, 0.0, 0.0, 0.0, 0.0, 0.0, 0.0, 0.01, 0.16, 0.07, 0.07, 0.06, 0.06]}, "structures": {"about": "Cartesian positions in Å, both relaxed in r²SCAN. The doped one has the lowest site at the interface, and began from PET-MAD's relaxed structure. Atoms count from 1.", "cell": [[5.5488, 5.5488, 0.0], [-5.5488, 5.5488, 0.0], [0.0, 0.0, 61.5649]], "boundary_z": 37.86, "held_atoms": [1, 2, 3, 5, 17, 18, 19, 21, 33, 34, 35, 36, 37, 38, 39, 40, 141, 143, 144, 149, 151, 152, 157, 159, 160, 165, 167, 168, 173, 175, 176], "clean": ["Si -1.582 3.877 7.877", "Ge 1.146 6.705 7.832", "Si -0.002 8.294 9.186", "Si -1.340 6.912 10.558", "Ge -2.709 5.556 9.133", "Ge -4.159 4.162 10.533", "Si -0.030 11.051 11.935", "Si -1.361 9.669 13.323", "Ge -2.748 8.291 11.929", "Ge 1.350 1.354 13.316", "Si -0.029 2.739 14.712", "Si 4.187 6.904 16.099", "Ge 2.804 5.519 14.704", "Ge 1.355 4.133 16.095", "Si -0.030 5.520 17.485", "Ge -2.745 2.747 17.486", "Si -1.583 9.426 7.876", "Ge 1.146 1.156 7.832", "Si -0.001 2.745 9.186", "Si -1.340 1.363 10.557", "Ge 2.839 5.557 9.132", "Ge 1.390 4.162 10.533", "Si -0.029 5.502 11.935", "Si -1.361 4.120 13.323", "Ge 2.800 8.291 11.928", "Ge 1.351 6.903 13.316", "Si -0.029 8.288 14.711", "Si -1.362 6.904 16.097", "Ge -2.745 5.518 14.704", "Ge 1.355 9.681 16.096", "Si -0.030 11.068 17.487", "Ge -2.745 8.295 17.484", "H -2.648 2.873 7.648", "H -1.130 4.266 6.517", "H 0.110 5.599 7.601", "H 1.552 7.171 6.435", "H -2.649 8.422 7.647", "H -1.129 9.815 6.517", "H -5.438 5.599 7.603", "H 1.552 1.621 6.434", "Si -1.361 4.136 18.875", "Ge 1.353 6.910 18.874", "Si -0.031 8.298 20.265", "Si -1.362 6.913 21.655", "Ge -2.745 5.525 20.263", "Ge 1.354 9.689 21.651", "Si 5.518 5.531 23.037", "Si -1.360 9.697 24.429", "Ge -2.746 8.302 23.046", "Ge 1.349 1.367 24.432", "Si -0.033 2.757 25.822", "Si -1.364 1.373 27.217", "Ge 2.805 5.535 25.821", "Ge 1.354 4.148 27.205", "Si -0.034 5.550 28.578", "Ge -2.742 2.758 28.618", "Si -1.362 9.683 18.875", "Ge 1.354 1.362 18.874", "Si -0.029 2.751 20.263", "Si -1.362 1.365 21.648", "Ge 2.802 5.523 20.263", "Ge 1.354 4.139 21.656", "Si -0.031 5.529 23.046", "Si -1.365 4.140 24.431", "Ge -2.745 2.753 23.038", "Ge 1.356 6.920 24.431", "Si -0.026 8.314 25.817", "Si -1.363 6.923 27.187", "Ge -2.753 5.525 25.819", "Ge 1.352 9.695 27.227", "Si 5.511 5.539 28.615", "Ge -2.743 8.301 28.581", "Si -1.349 4.174 29.978", "Ge 1.338 6.918 29.994", "Si -0.038 8.316 31.386", "Si -1.367 6.929 32.778", "Ge -2.742 5.541 31.379", "Ge 1.355 9.706 32.771", "Si -0.046 0.081 34.066", "Si 4.239 4.278 35.501", "Ge -2.695 8.297 34.242", "Ge 1.319 1.363 35.595", "Si 0.000 2.793 37.016", "Ge 2.780 5.544 36.977", "Si -1.378 9.682 29.986", "Ge 1.362 1.386 29.989", "Si -0.005 2.806 31.364", "Si -1.366 1.388 32.647", "Ge 2.767 5.500 31.374", "Ge 1.348 4.147 32.866", "Si -0.097 5.554 34.225", "Si -1.397 4.051 35.541", "Ge 2.817 8.243 34.088", "Ge 1.342 6.957 35.579", "Si 0.414 8.819 36.805", "Ge -3.251 5.007 36.818", "Ti 1.372 9.676 39.329", "Ti -0.823 8.578 43.480", "Si 1.387 9.680 44.101", "Si -0.865 8.562 38.808", "Si 0.834 8.005 41.447", "Si -0.272 10.240 41.442", "Ti -3.046 7.458 39.523", "Ti 0.282 0.792 43.486", "Si -3.049 7.454 44.080", "Si 0.173 0.846 38.847", "Si -3.610 5.803 41.442", "Si 0.833 2.465 41.477", "Ti -0.785 3.019 39.524", "Ti 2.491 7.469 43.488", "Si -0.835 3.016 44.086", "Si 2.590 7.430 38.870", "Si 4.160 6.902 41.475", "Si -2.504 3.566 41.447", "Ti 3.556 5.240 39.526", "Ti 1.388 4.129 43.513", "Si 3.609 5.245 44.085", "Si 1.386 4.123 38.400", "Si 3.037 3.569 41.476", "Si 1.943 5.793 41.482", "Ti 0.274 6.353 39.535", "Ti -1.952 5.231 43.478", "Si 0.273 6.354 44.080", "Si -1.919 5.229 38.910", "Si -0.261 4.691 41.480", "Si -1.388 6.906 41.473", "Ti -3.608 5.793 46.298", "Si -0.280 10.235 45.687", "Ti 3.052 3.575 46.294", "Si 0.834 2.462 45.677", "Ti -0.277 4.685 46.294", "Si -2.495 3.575 45.687", "Ti 4.161 6.905 46.295", "Si 1.940 5.799 45.677", "Ti 0.832 8.016 46.297", "Si -1.388 6.904 45.679", "Ti -0.278 10.235 50.282", "Si -3.607 5.796 50.946", "Si 1.387 9.679 48.298", "Si 0.278 0.801 48.299", "Ti -3.052 7.461 53.073", "Si 0.277 0.802 52.583", "Si -3.607 5.796 55.065", "Si 0.832 2.467 55.065", "Ti 0.832 2.466 50.280", "Si 3.051 3.576 50.946", "Si -3.052 7.460 48.296", "Si 1.387 4.131 48.296", "Ti 3.606 5.241 53.073", "Si 1.387 4.131 52.585", "Si 3.051 3.577 55.065", "Si 1.942 5.796 55.065", "Ti -2.498 3.576 50.282", "Si -0.278 4.686 50.946", "Si -0.832 3.021 48.296", "Si -1.941 5.240 48.298", "Ti 0.277 6.351 53.073", "Si -1.943 5.241 52.583", "Si -0.278 4.686 55.065", "Si -1.388 6.906 55.065", "Ti 1.942 5.795 50.280", "Si 4.161 6.905 50.946", "Si 3.606 5.241 48.296", "Si 2.496 7.460 48.298", "Ti -0.833 3.022 53.073", "Si 2.496 7.461 52.583", "Si 4.161 6.906 55.065", "Si -2.498 3.576 55.065", "Ti -1.388 6.905 50.281", "Si 0.832 8.015 50.946", "Si 0.277 6.350 48.295", "Si -0.834 8.570 48.298", "Ti 1.387 9.680 53.073", "Si -0.833 8.570 52.583", "Si 0.832 8.016 55.065", "Si -0.278 10.235 55.065"], "doped": ["Si -1.582 3.877 7.485", "Ge 1.146 6.705 7.440", "Si -0.002 8.294 8.794", "Si -1.347 6.909 10.166", "Ge -2.709 5.556 8.741", "Ge -4.166 4.161 10.141", "Si -0.053 11.034 11.542", "Si -1.391 9.649 12.930", "Ge -2.772 8.273 11.536", "Ge 1.321 1.335 12.924", "Si -0.073 2.708 14.319", "Si 4.137 6.870 15.705", "Ge 2.761 5.486 14.311", "Ge 1.306 4.099 15.702", "Si -0.093 5.474 17.092", "Ge -2.809 2.700 17.092", "Si -1.583 9.426 7.485", "Ge 1.146 1.156 7.440", "Si -0.001 2.745 8.794", "Si -1.347 1.361 10.166", "Ge 2.839 5.557 8.741", "Ge 1.383 4.161 10.141", "Si -0.053 5.485 11.543", "Si -1.392 4.100 12.930", "Ge 2.776 8.273 11.536", "Ge 1.321 6.884 12.924", "Si -0.072 8.257 14.319", "Si -1.412 6.870 15.704", "Ge -2.788 5.486 14.311", "Ge 1.306 9.648 15.703", "Si -0.093 11.023 17.093", "Ge -2.809 8.249 17.090", "H -2.648 2.873 7.256", "H -1.130 4.266 6.125", "H 0.110 5.599 7.209", "H 1.552 7.171 6.043", "H -2.649 8.422 7.255", "H -1.129 9.815 6.125", "H -5.438 5.599 7.211", "H 1.552 1.621 6.043", "Si -1.431 4.087 18.481", "Ge 1.283 6.862 18.480", "Si -0.114 8.239 19.870", "Si -1.452 6.852 21.259", "Ge -2.829 5.465 19.869", "Ge 1.264 9.627 21.257", "Si 5.414 5.456 22.643", "Si -1.470 9.620 24.035", "Ge -2.849 8.228 22.650", "Ge 1.240 1.291 24.036", "Si -0.156 2.671 25.423", "Si -1.494 1.287 26.816", "Ge 2.681 5.445 25.426", "Ge 1.224 4.055 26.810", "Si -0.176 5.443 28.182", "Ge -2.886 2.657 28.219", "Si -1.432 9.634 18.480", "Ge 1.284 1.315 18.481", "Si -0.113 2.692 19.870", "Si -1.453 1.302 21.254", "Ge 2.719 5.463 19.868", "Ge 1.264 4.079 21.261", "Si -0.134 5.457 22.650", "Si -1.475 4.065 24.033", "Ge -2.850 2.677 22.643", "Ge 1.245 6.845 24.039", "Si -0.151 8.227 25.426", "Si -1.495 6.831 26.795", "Ge -2.875 5.437 25.422", "Ge 1.223 9.609 26.830", "Si 5.369 5.447 28.213", "Ge -2.890 8.195 28.191", "Si -1.498 4.067 29.584", "Ge 1.191 6.811 29.593", "Si -0.200 8.211 30.968", "Si -1.542 6.841 32.359", "Ge -2.903 5.417 30.988", "Ge 1.197 9.560 32.372", "Si -0.202 -0.068 33.661", "Si 4.116 4.070 35.065", "Ge -2.905 8.152 33.846", "Ge 1.132 1.198 35.210", "Si -0.217 2.778 36.472", "Ge 2.670 5.282 36.555", "Si -1.525 9.588 29.575", "Ge 1.207 1.281 29.607", "Si -0.177 2.692 30.985", "Si -1.536 1.254 32.271", "Ge 2.611 5.384 30.973", "Ge 1.181 4.044 32.465", "Si -0.264 5.482 33.793", "Si -1.622 4.031 35.065", "Ge 2.640 8.097 33.720", "Ge 1.155 6.819 35.241", "Si 0.264 8.758 36.476", "Ge -3.397 4.884 36.472", "Ti 1.311 9.793 39.546", "Ti -0.790 8.585 43.501", "Si 1.425 9.710 44.080", "Si -0.944 8.752 38.544", "Si 0.885 8.048 41.433", "Si -0.244 10.266 41.534", "Ti -2.997 7.442 39.506", "Ti 0.312 0.837 43.509", "Si -3.015 7.488 44.077", "Si 0.279 0.885 39.037", "Si -3.570 5.825 41.496", "Si 0.882 2.513 41.476", "Ti -0.731 3.141 39.446", "Ti 2.530 7.488 43.486", "Si -0.798 3.051 44.081", "Si 3.767 7.096 37.730", "Si 4.215 6.962 41.482", "Si -2.460 3.615 41.429", "Ti 3.721 5.293 39.546", "Ti 1.427 4.166 43.490", "Si 3.644 5.268 44.085", "Si 1.522 3.550 37.914", "Si 3.104 3.595 41.461", "Si 2.003 5.830 41.458", "La 0.512 6.355 38.807", "Ti -1.892 5.270 43.479", "Si 0.315 6.377 44.092", "Si -2.152 5.160 38.529", "Si -0.224 4.732 41.426", "Si -1.324 6.936 41.436", "Ti -3.579 5.817 46.299", "Si -0.246 10.254 45.682", "Ti 3.079 3.596 46.301", "Si 0.863 2.488 45.679", "Ti -0.251 4.705 46.301", "Si -2.467 3.600 45.682", "Ti 4.188 6.925 46.301", "Si 1.975 5.815 45.684", "Ti 0.860 8.034 46.299", "Si -1.359 6.926 45.681", "Ti -0.265 10.244 50.282", "Si -3.598 5.804 50.946", "Si 1.406 9.694 48.295", "Si 0.297 0.816 48.300", "Ti -3.052 7.461 53.073", "Si 0.280 0.803 52.583", "Si -3.607 5.796 55.065", "Si 0.832 2.467 55.065", "Ti 0.845 2.476 50.283", "Si 3.061 3.584 50.945", "Si -3.033 7.475 48.297", "Si 1.406 4.146 48.300", "Ti 3.606 5.241 53.073", "Si 1.390 4.132 52.581", "Si 3.051 3.577 55.065", "Si 1.942 5.796 55.065", "Ti -2.485 3.586 50.282", "Si -0.269 4.694 50.946", "Si -0.813 3.036 48.297", "Si -1.923 5.256 48.300", "Ti 0.277 6.351 53.073", "Si -1.940 5.242 52.582", "Si -0.278 4.686 55.065", "Si -1.388 6.906 55.065", "Ti 1.954 5.805 50.283", "Si 4.170 6.913 50.946", "Si 3.626 5.256 48.297", "Si 2.518 7.474 48.301", "Ti -0.833 3.022 53.073", "Si 2.499 7.461 52.582", "Si 4.161 6.906 55.065", "Si -2.498 3.576 55.065", "Ti -1.375 6.915 50.283", "Si 0.841 8.023 50.945", "Si 0.297 6.365 48.297", "Si -0.813 8.585 48.300", "Ti 1.387 9.680 53.073", "Si -0.830 8.572 52.582", "Si 0.832 8.016 55.065", "Si -0.278 10.235 55.065"]}, "notes_on_the_results": {"warnings": ["In r²SCAN the segregation energy from C49-TiSi₂ changes by −0.32 eV at the lower density, so the main value isn't a lone dopant's."]}, "run_times": ["r²SCAN relaxation in our DFT code, 36 runs (176 to 177 atoms): 247 to 1,183 s each on 16 vCPUs (AMD EPYC).", "search of the dopant's sites with the learned potential PET-MAD (176 atoms): 734 s on 16 vCPUs (Intel Xeon).", "r²SCAN single point in our DFT code, 14 runs (2 to 176 atoms): 5 to 576 s each on 16 vCPUs (AMD EPYC).", "HSE06 single point in our DFT code, 3 runs (176 atoms): 293 to 439 s each on 60 vCPUs (AMD EPYC, Intel Xeon).", "HSE06 single point in our DFT code, 3 runs (176 atoms): 142 to 168 s each on 32 vCPUs (AMD EPYC).", "r²SCAN relaxation in our DFT code, 4 runs (352 atoms): 294 to 612 s each on 32 vCPUs (AMD EPYC).", "r²SCAN single point in our DFT code, 3 runs (352 atoms): 255 to 625 s each on 32 vCPUs (AMD EPYC).", "r²SCAN band edges of a bulk crystal in our DFT code, 2 runs (4 atoms): 8 to 9 s each on 16 vCPUs (AMD EPYC).", "HSE06 band edges of a bulk crystal in our DFT code (4 atoms): 20 s on 16 vCPUs (AMD EPYC)."]}